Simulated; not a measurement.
{"formula": "Ca3Co8B6", "space_group": "Fmmm", "property": "magnetic ground state among collinear orders", "method": {"name": "r²SCAN", "program": "dft", "known_error": "On metals of V to Ni other than oxides and halides in our tests, it told rightly whether a magnet has a net moment or is an antiferromagnet in 82 of 96, made strong magnets' net moments 14% too large on average, and gave moments to 13 of 22 that have no magnetic order. Its competing phases and elements may have used any of our builds. Put on one zero, their energies agreed within 0.13 meV per atom in nine of ten, but about one magnetic run in fifty ended in another state."}, "notes": ["r²SCAN puts the magnetic metals Cr, Fe and Co too low in energy beside many of their compounds, so one that has been made can seem unstable, most of all where that element is among its competing phases."], "values": {"magnetic_order": "none", "kind_of_order_is_decided_in_this_method": true, "net_moment_μB_per_formula_unit": 0.0}, "structure": {"cell": {"a": 5.103, "b": 9.152, "c": 15.953}, "sites": [["Ca", "4a", 0, 0, 0], ["Ca", "8i", 0, 0, 0.1829], ["Co", "8f", 0.25, 0.25, 0.25], ["Co", "8i", 0, 0, 0.416], ["Co", "16j", 0.25, 0.25, 0.0854], ["B", "8h", 0, 0.3347, 0], ["B", "16m", 0, 0.1616, 0.3303]], "relaxed_in": "r²SCAN", "starting_structure": "a guess, made by putting other elements into another crystal's structure, and relaxing or resizing it with learned potentials"}, "ground_state": {"method": "r²SCAN", "program": "dft", "energy_above_hull_meV_per_atom": 43}, "notes_on_the_results": {"notes": ["No lower state came from starting with parallel or opposed spins."]}}